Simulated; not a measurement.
{"formula": "CuAlS2", "space_group": "I-42d", "property": "relaxed structure and ground state", "method": {"name": "r²SCAN-L", "program": "VASP 6.6.1", "in_general": "The crystal is relaxed with density functional theory in VASP, a plane-wave PAW code, using r²SCAN-L, a meta-GGA functional that takes the density's Laplacian in place of the orbitals' kinetic energy, with spin. DFT starts from a learned potential's guess (PET-MAD or PET-OMat) where that lies near the starting structure, and from the starting structure too where the guess goes far. A few collinear magnetic orders are tried wherever a moment survives, and the relaxation keeps the starting symmetry unless such an order lowers it. All this is at 0 K, for perfectly ordered crystals, without zero-point energy, spin–orbit coupling, a Hubbard U or long-range dispersion forces. VASP gives the energies, forces and stresses, and our own optimiser moves the atoms and the cell, with the stress corrected for the finite cutoff. With moments it converges badly in VASP at these settings. In our tests on 16 small magnets a tenth of its runs failed, and only four crystals had a result after four or more hours on 16 CPUs. Four elements that it doesn't take here converged in it to energies that seem too low by over 0.1 eV per atom, and a compound could do the same.", "caveats": ["In our tests this functional took one or more elements, which it isn't run on, to energies that seem too low by over 0.1 eV per atom. A compound could do the same."]}, "values": {"volume_Å3_per_atom": 18.37, "density_g_per_cm3": 3.49, "formation_energy_eV_per_atom": -0.931, "band_gap_eV": 2.06, "least_direct_gap_eV": 2.06, "magnetic_order": "none"}, "structure": {"cell": {"a": 5.301, "c": 10.459}, "sites": [["Cu", "4a", 0, 0, 0], ["Al", "4b", 0, 0, 0.5], ["S", "8d", 0.2591, 0.25, 0.125]], "relaxed_in": "r²SCAN-L", "starting_structure": "a measured one from the Crystallography Open Database", "before_relaxation": {"space_group": "I-42d", "cell": {"a": 5.334, "c": 10.444}, "sites": [["Cu", "4a", 0, 0, 0], ["Al", "4b", 0, 0, 0.5], ["S", "8d", 0.268, 0.25, 0.125]]}}, "measured": ["Measured at an unlisted temperature: a = 5.334 Å and c = 10.444 Å (Brandt et al., Solid State Communications, 1973; COD 9009930). The relaxed volume is 1.1% smaller. In the measured cell, the relaxed fractional coordinates put every atom within 0.05 Å of its measured place."], "notes_on_the_results": {"notes": ["Relaxed CuAlS₂: space group I-42d, 8 atoms in the primitive cell, 18.37 Å³ per atom, 3.49 g/cm³", "Neighbours: Cu has 4 S at 2.31 Å [CuS₄ tetrahedron]. Al has 4 S at 2.26 Å [AlS₄ tetrahedron]. S has 2 Al at 2.26 Å and 2 Cu at 2.31 Å. The shortest Cu–Cu distance is 3.72 Å, Cu–Al 3.72 Å and Al–Al 3.72 Å.", "Formation energy: −0.931 eV per atom, from fcc Cu (space group Fm-3m), fcc Al (space group Fm-3m) and orthorhombic S₈ (space group Fddd).", "Magnetism: no moments survive from a start with parallel spins.", "Band gap (r²SCAN-L): 2.06 eV, direct, at Γ."]}, "run_times": {"this_calculation": ["VASP, r²SCAN-L single point, 2 runs (8 atoms): 2.2 min (32 k-points, spin-polarised, light settings) and 3.1 min (147 k-points) on 4 vCPUs (AMD EPYC).", "The learned potential PET-OMat, finite-difference Hessian to precondition DFT's relaxation (8 atoms): 9 s on 4 vCPUs (AMD EPYC).", "VASP, r²SCAN-L relaxation (8 atoms, 32 k-points, 3 steps): 5.2 min on 4 vCPUs (AMD EPYC).", "VASP, r²SCAN-L single point with band energies (8 atoms, 75 k-points, bands at 64 k-points): 3.3 min on 4 vCPUs (AMD EPYC).", "Together these used 56 vCPU-minutes."]}}